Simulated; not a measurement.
{"formula": "Sr2MgSi2O7", "space_group": "P2_1/c", "property": "spin–orbit splittings at the band edges", "method": {"name": "r²SCAN with spin–orbit coupling", "program": "dft", "known_error": "In our tests on 11 semiconductors with no atom heavier than tellurium, r²SCAN's split-off energies were typically 5% under the measured ones (in Carrier and Wei, arXiv:cond-mat/0403409), while its gaps are usually too narrow, and its spin splittings have had only one test against measurement (Sakano et al., arXiv:1205.3005)."}, "notes": ["The bands, and so the gap, were made self-consistent with spin–orbit coupling, with no atom moved.", "The crystal has an inversion, which with time reversal keeps every level twofold, so no band's spins are split.", "The remaining notes are on the crystal's structure and ground state.", "The gap in r²SCAN is typically 20 to 30% too narrow, by our tests."], "caution": "The crystal's structure or ground state is in some doubt; see the notes after the results.", "structure": {"cell": {"a": 9.486, "b": 7.934, "c": 10.288, "beta": 122.86}, "sites": [["Sr", "4e", 0.0675, 0.0368, 0.2646], ["Sr", "4e", 0.4282, 0.732, 0.9547], ["Mg", "4e", 0.2768, 0.1148, 0.6606], ["Si", "4e", 0.1185, 0.7231, 0.0364], ["Si", "4e", 0.3499, 0.0353, 0.138], ["O", "4e", 0.062, 0.1935, 0.6243], ["O", "4e", 0.1234, 0.7251, 0.1954], ["O", "4e", 0.1845, 0.5878, 0.516], ["O", "4e", 0.2433, 0.5848, 0.0341], ["O", "4e", 0.3177, 0.2143, 0.0506], ["O", "4e", 0.3591, 0.0484, 0.2997], ["O", "4e", 0.486, 0.0501, 0.8467]], "relaxed_in": "r²SCAN", "starting_structure": "a calculated one from the Alexandria database"}, "values": {"r²SCAN_gap_without_the_coupling_eV": 5.26, "r²SCAN_gap_with_the_coupling_eV": 5.26, "valence_top_at": "Γ", "conduction_bottom_at": "Γ", "valence_spin_splitting_meV": 0, "valence_spin_splitting_coefficient_α_eV_Å": 0, "conduction_spin_splitting_meV": 0, "conduction_spin_splitting_coefficient_α_eV_Å": 0}, "measured": ["Measured on Sr2MgSi2O7 (P-421m): optical gap 7.0 eV (roughly, between 10 K and room temperature, from the excitation spectra of Eu²⁺).", "Measured on Sr2MgSi2O7 (P-421m): optical gap 7.29 eV (powder, 10 K, host exciton peak in synchrotron VUV excitation spectrum)."], "ground_state": {"method": "r²SCAN", "program": "dft", "energy_above_hull_meV_per_atom": 23, "magnetic_order": "none"}, "notes_on_the_results": {"notes": ["Without the coupling, neither edge is a threefold level that lies clear of the other bands, so no split-off energy is given.", "The remaining notes are on the crystal's structure and ground state.", "The crystal lies 23 meV per atom above another structure of this formula, a measured one (COD 4317123) in space group P-42_1m."]}, "run_times": {"this_property": ["r²SCAN+SOC single point with band energies (48 atoms, 16 k-points, with a search for the band edges over many further k-points): 56 s on 16 vCPUs (Intel Xeon)."]}}